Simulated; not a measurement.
{"formula": "Sb2S3", "space_group": "C2/m", "property": "point defect", "of": {"defect": "O on S's site", "site": ["S", "4i", 0.1509, 0, 0.1715]}, "method": {"name": "r²SCAN+rVV10 supercell at one k-point, searched from several starting structures in PBEsol, corrected for its size, and set against HSE06's band edges", "program": "VASP 6.6.1, with our DFT code for the band edges and the permittivity, and pydefect 0.10.1 for the correction", "known_error": "This sort of defect wasn't checked systematically, but donors' levels deeper than 0.1 eV were 0.4 eV from measured ones on average, and anion vacancies' 0.6 eV; formation energies were 0.5 eV off for Schottky and Frenkel pairs, nearly all in halides, and a like calculation of neutral oxygen vacancies was 0.8 eV off."}, "notes": ["Charges from +2 to −2 were calculated, in a supercell of 50 atoms whose images lie 9.5 Å apart. There, at one mean-value k-point, away from Γ, VASP relaxed 18 defect structures with PBEsol, and then, with r²SCAN+rVV10, the best at each charge that the defect held. A relaxation stops, often at its first step in the second functional, once it is predicted to gain under 4 meV more in the first or 8 meV in the second, and that gain is counted. One that runs out of steps may have up to 50 meV left. The size correction (after Kumagai and Oba) uses a static permittivity of 7 to 92 by axis. Of three sites it is on the one that is lowest at a charge of 0, by 0.05 and 0.11 eV in PBEsol. Its other charges were started only there, and on another site its levels may differ.", "An electron that might trap itself beside it wasn't sought. Only the nearest neighbours are listed, so longer bonds may be left out.", "The remaining notes are on the crystal's structure and ground state.", "The gap in r²SCAN+rVV10 is typically 20 to 30% too narrow, by our tests."], "caution": "Some of these results are doubtful; see the notes after them.", "values": {"stable_charges": null, "transition_levels": null, "formation_energy_with_fermi_level_at_valence_band_top_eV": null, "formation_energy_with_fermi_level_in_mid_gap_eV": null}, "structure": {"cell": {"a": 14.374, "b": 3.793, "c": 9.482, "beta": 97.82}, "sites": [["Sb", "4i", 0.0068, 0, 0.2928], ["Sb", "4i", 0.2461, 0, 0.6832], ["S", "4i", 0.1509, 0, 0.1715], ["S", "4i", 0.3533, 0, 0.5034], ["S", "4i", 0.4301, 0, 0.1468]], "relaxed_in": "r²SCAN+rVV10", "starting_structure": "a guess, made by putting other elements into another crystal's structure, and relaxing or resizing it with learned potentials"}, "ground_state": {"method": "r²SCAN+rVV10", "program": "our DFT code", "energy_above_hull_meV_per_atom": 41, "magnetic_order": "none"}, "notes_on_the_results": {"notes": ["The band edges are HSE06's, by our DFT code, 1.8 eV apart. Aligned by the mean electrostatic potential, HSE06's valence-band top lies 0.26 eV below r²SCAN+rVV10's, and its conduction-band bottom 0.16 eV above r²SCAN+rVV10's, whose gap is 1.34 eV with the supercell's settings. These values leave out spin–orbit coupling, which narrows the ground state's gap by 0.04 eV. Unless it is said below, a deep level stays put while those edges move, so its depth changes by that edge's shift.", "The defect's levels aren't settled, since the search for a trapped hole found only one that has at most a quarter of its orbital on any one atom, and whose depth this method can't give.", "What follows is what came out all the same, and none of it is settled. As the Fermi level rises through the gap, the defect's charge goes from 0 to −2. (0/−2) lies 1.38 eV above the valence-band top and 0.39 eV below the conduction-band bottom. It takes more than one electron at once (negative U), and there the charge −1 lies 0.30 eV higher.", "At a charge of 0, it has 3 Sb at 2.11 to 2.23 Å, where S had 3 Sb at 2.50 to 2.67 Å, and lies 0.7 Å off the site. At a charge of −2, it has 2 Sb at 1.97 to 2.01 Å, where S had 3 Sb at 2.50 to 2.67 Å (of which 1 Sb is now 3.45 Å away), and lies 0.9 Å off the site, and one Sb atom has moved 0.8 Å towards the defect's site.", "Formation energy, not settled: 0.76 eV with the Fermi level in mid-gap (0.76 eV at the valence-band top and −0.01 eV at the conduction-band bottom), under the conditions of growth that favour the defect most, with chemical potentials, counted from the elements at 0 K, of −2.27 eV for O and −0.16 eV for S, in equilibrium with solid Sb₂OS₂ from the Materials Project. Where the energy is below zero, the defect would form until it had moved the Fermi level.", "At a charge of −2 the defect can capture a hole from the valence-band top, which frees 1.08 eV. Its luminescence isn't settled, since its levels aren't, so these numbers are only for information. The atoms then move, by 6.7 amu^½ Å in mass-weighted distance, and give 0.44 eV to phonons, so the emission peaks at 0.64 eV. Of that relaxation, 0.07 eV is the correction for the cell's size, mostly for the ions' polarisation beyond it. The motion and its forces are only those within the cell. By the forces that set off that motion, the phonons' mean energy is 22 meV, and so the Huang–Rhys factor is 20. That makes the band 0.23 eV wide at half its height in the cold, and 0.37 eV at 300 K. The two states' parabolas cross 0.23 eV up, which is the classical barrier to capture without light. Any error in HSE06's gap passes into these energies. This capture is at the level (−1/−2), 1.08 eV above the valence-band top and 0.68 eV below the conduction-band bottom. That isn't among the levels above, since the state at a charge of −1 misses being stable by 0.30 eV where it comes nearest. In that state, with one unpaired electron and 40% of the atoms' spin on one Sb, it has 2 Sb at 1.99 to 2.02 Å, where S had 3 Sb at 2.50 to 2.67 Å (of which 1 Sb is now 3.12 Å away), and lies 0.7 Å off the site.", "These further numbers aren't settled. At a charge of +1 the search for a trapped hole found one that is bound by 0.17 eV, but only 15% of it lies on its leading atom. The distortion that traps the hole costs 0.25 eV, so that its light would peak at 1.35 eV.", "The remaining notes are on the crystal's structure and ground state.", "Started from a learned potential's guess instead, DFT relaxes the crystal into another form, with space group C2/m and 24.91 Å³ per atom, which is 13 meV per atom lower.", "The crystal lies 41 meV per atom above another structure of this formula, one from the Materials Project in space group Pnma."]}, "run_times": {"this_property": ["Our DFT code, r²SCAN single point, 2 runs (10 atoms): 8 s (40 k-points) and 14 s (144 k-points) on 4 vCPUs (AMD EPYC).", "Our DFT code, r²SCAN single point with band energies (10 atoms, 40 k-points, bands at 98 k-points): 8 s on 16 vCPUs (AMD EPYC).", "Our DFT code, r²SCAN single point with band energies, 4 runs (10 atoms): from 8 s (40 k-points, bands at 10 k-points) to 21 s (80 k-points, bands at 4 k-points) on 4 vCPUs (AMD EPYC), summing to 55 s.", "Our DFT code, HSE06 single point with band energies (10 atoms, 60 k-points, bands at 6 k-points): 2.8 min on 16 vCPUs (AMD EPYC).", "Our DFT code, r²SCAN DFPT Γ-point phonons, permittivity and Born charges with their ground state (10 atoms, 108 k-points, further k-points of its own for the field's response): 50 s on 16 vCPUs (AMD EPYC).", "Our DFT code, r²SCAN DFPT Γ-point phonons with their ground state (10 atoms, 432 k-points): 79 s on 16 vCPUs (AMD EPYC).", "pydefect, finite-size charge corrections, 21 runs: 3 to 7 s each on 4 vCPUs (AMD EPYC), summing to 83 s.", "Its runs, timed or not, include those on the perfect crystal, and any on an element, but not those behind its hull of competing phases."]}}